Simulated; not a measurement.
{"material": "amorphous SiO₂/largely crystalline HfO₂ with an oxide layer of 75% W and 25% Nb", "family": "dipole layers between amorphous silica and largely crystalline hafnia", "design": {"dopant": "W", "codopant": "Nb", "share": 25}, "added_cations_1e14_per_cm2": {"Nb": 1.81, "W": 5.44}, "method": "Learned potentials made this structure. NEP89 quenched the two films, and PET-MAD relaxed them, and then, with every mass set to 25 u, melted the middle of the stack at 5000 K, held it at 3200 K for 4.5 ps, cooled it to 1400 K in 9 ps and then to 100 K, and relaxed it. r²SCAN at 500 eV (PAW, Γ point, dipole correction) then relaxed it for up to 12 steps, towards 0.12 eV/Å. Atoms tagged 0 stayed where the potentials put them, and those tagged 2 moved as one body. The undoped stacks' and crystalline oxides' values were calculated beforehand in the DFT code, with the same PAW files. A threshold shift is the vacuum step of a blank, which is the same stack with a layer of HfO₂, less this stack's.", "check_against_measurements": "This method missed its check: for six elements, differences between mean shifts were 0.32 V off, where 0.25 was allowed and predicting no change gives 0.44. That supports a large change's direction, and not its size. The other quantities are unchecked. No measured shift was compared for Nb. No measured shift was compared for W.", "limits": "There is no silicon channel, gate metal or fixed charge, and the layer was put at the interface by hand. The potentials have no explicit long-range electrostatics. PET-MAD's energies favour large dipoles more than r²SCAN's do, so it probably exaggerates differences between layers. The slab's free faces can set its gap. The melt's height is fixed by an assumed volume for each oxide, which the added thickness mostly repeats.", "note": "This is one small glass. Its step scatters from glass to glass by 0.6 to 1.2 V, depending on the layer, so only the mean of many is a prediction. A state's shares are as the DFT code divides it among the atoms, and another division would give other shares.", "zero_of_the_shifts": "The blank only adds HfO₂ to HfO₂, which should shift nothing, yet its vacuum step lies 0.26 ± 0.05 V from that of the stack with no layer, for an unknown cause. So the zero of these shifts is unsure by about that much, and those from the blank were mostly more negative than the measured ones. This layer's mean shift is negative from the blank and positive from the stack with no layer, so the calculation doesn't show which way it moves a threshold.", "threshold_shift_of_all_cells_V": {"mean": -0.154, "standard_error": 0.077, "cells": 127, "mean_from_the_stack_with_no_layer": 0.11}, "r2SCAN": {"vacuum_step_hafnia_less_silica_eV": -2.484, "slab_gap_eV": 2.992, "highest_filled_state_shares": {"O": 0.95, "Si": 0.0, "Hf": 0.02, "W": 0.03, "Nb": 0.0}, "lowest_empty_state_shares": {"O": 0.37, "Si": 0.0, "Hf": 0.04, "W": 0.42, "Nb": 0.17}, "threshold_shift_V": 0.809, "largest_force_left_eV_per_angstrom": 0.095, "dopants": {"Nb": {"effective_coordination_number": 4.66, "oxygen_bond_angstrom": 1.899, "share_of_its_oxygens_on_Si": 0.4, "share_of_its_oxygens_on_Hf": 0.1}, "W": {"effective_coordination_number": 4.6, "oxygen_bond_angstrom": 1.844, "share_of_its_oxygens_on_Si": 0.08, "share_of_its_oxygens_on_Hf": 0.48}}, "Si_O_Si_bridges": 45, "oxygens_on_one_Si": 6, "O_O_bonds": 0}, "structure_from_the_learned_potentials": {"cell_angstrom": [10.5, 10.5, 31.0], "elements": "O O O Si O O O Si Si Si O O O O Si O O O O O O O O O O Si Si O O O Si Si O Si O O Si O O O Si Si Si O Si O O Si O O O O O O O O Si O Si O O Si Si O Si O Si Si O Si O O O Hf O O Hf O O Hf O O O Hf O O Hf Hf Hf O O Hf Hf O O O Hf Hf O O O O O O O Hf O Hf Hf Hf O O O O O O O Hf O O Hf O O Hf O Hf O O O Hf Hf O Hf O O O O O O O O Hf Hf O O W O Nb O W O O O W O W O O W O O O O O O Nb O O O W O O O O O", "tags": "1001110110101101100000101001101011100010000010100111001000101100001101112212211111121222211122112122221221111212122211112211211111112121122221211111111111111111111111111111111", "positions_angstrom": [[7.859, 10.452, 12.239], [8.244, 7.063, 5.357], [1.873, 1.411, 7.176], [1.729, 3.594, 11.594], [1.488, 5.092, 12.239], [2.552, 6.246, 10.268], [1.326, 9.439, 7.445], [8.119, 6.283, 11.213], [9.824, 2.67, 9.773], [7.905, 9.722, 8.652], [6.956, 2.477, 12.34], [9.821, 8.393, 6.635], [5.228, 6.424, 10.595], [1.673, 2.467, 12.784], [4.308, 3.884, 6.565], [0.724, 0.107, 11.825], [5.696, 3.446, 10.3], [9.495, 9.501, 8.982], [7.973, 9.884, 5.442], [5.726, 4.216, 5.842], [7.394, 2.097, 5.709], [3.8, 10.243, 7.67], [8.715, 1.697, 10.428], [7.485, 3.846, 7.758], [7.812, 6.121, 9.612], [7.238, 3.66, 6.146], [0.405, 1.994, 6.925], [0.71, 2.93, 10.546], [7.687, 7.783, 11.665], [1.698, 5.361, 7.912], [4.262, 8.863, 13.05], [2.68, 9.256, 8.293], [3.161, 3.785, 10.736], [1.767, 9.404, 11.424], [9.533, 1.961, 12.792], [7.784, 0.582, 7.772], [1.443, 4.853, 6.382], [3.001, 4.612, 5.871], [7.39, 5.0, 11.881], [8.394, 4.509, 5.367], [8.338, 4.94, 8.616], [3.43, 1.327, 7.566], [1.965, 6.646, 8.851], [0.536, 7.417, 8.908], [7.022, 9.244, 11.519], [4.382, 4.26, 8.169], [9.238, 4.142, 9.661], [0.031, 8.687, 8.038], [7.431, 8.528, 7.614], [2.269, 9.573, 9.872], [3.02, 9.673, 12.402], [7.874, 10.193, 19.074], [0.649, 3.451, 6.289], [0.347, 5.81, 5.578], [6.969, 9.683, 9.948], [4.195, 2.248, 6.478], [9.213, 5.822, 5.893], [9.158, 5.789, 7.52], [6.254, 3.854, 11.809], [9.852, 1.128, 6.045], [0.643, 6.817, 13.996], [0.513, 1.306, 12.902], [8.248, 0.815, 6.218], [3.086, 7.684, 8.232], [8.273, 8.459, 6.198], [10.147, 2.132, 8.321], [0.587, 6.536, 12.405], [4.273, 3.357, 9.542], [3.798, 1.894, 9.038], [8.208, 1.51, 11.972], [1.115, 7.939, 11.732], [5.559, 9.222, 12.166], [9.223, 0.99, 23.367], [5.3, 9.827, 24.068], [0.28, 10.153, 21.335], [4.026, 2.684, 25.266], [5.499, 6.147, 23.755], [7.968, 1.9, 20.904], [9.614, 7.836, 22.89], [2.356, 4.356, 21.689], [0.042, 10.468, 18.583], [9.626, 5.87, 21.009], [2.198, 1.158, 19.617], [2.919, 7.71, 25.012], [2.246, 7.722, 20.131], [1.131, 4.36, 23.572], [5.393, 2.614, 23.725], [7.853, 0.947, 24.904], [0.462, 6.356, 23.555], [1.337, 4.518, 19.797], [4.81, 0.246, 16.966], [8.884, 3.896, 20.85], [2.679, 4.363, 24.875], [3.48, 9.665, 25.46], [5.048, 8.245, 19.577], [7.236, 6.966, 22.674], [0.061, 2.558, 23.832], [1.403, 2.711, 18.74], [6.099, 8.095, 24.557], [6.948, 5.935, 25.253], [3.886, 4.267, 23.23], [6.414, 4.333, 23.348], [7.151, 4.655, 20.98], [8.813, 9.468, 24.866], [1.225, 8.305, 24.102], [0.721, 6.473, 19.758], [9.131, 3.788, 22.983], [3.395, 1.4, 21.279], [8.392, 7.616, 21.096], [8.074, 7.569, 24.427], [9.907, 8.09, 19.541], [9.222, 2.617, 25.385], [9.034, 0.102, 16.36], [1.548, 2.693, 25.438], [1.65, 6.118, 25.316], [1.203, 0.701, 23.897], [3.002, 9.893, 21.195], [9.382, 0.593, 20.173], [8.166, 9.668, 21.49], [5.442, 9.484, 21.976], [10.311, 9.797, 23.304], [3.953, 7.737, 23.354], [0.658, 1.957, 17.019], [5.332, 4.379, 20.48], [6.237, 0.004, 25.643], [6.534, 0.468, 21.039], [2.559, 7.615, 15.817], [3.516, 3.377, 20.376], [10.275, 2.461, 19.965], [4.01, 8.061, 21.239], [8.982, 9.1, 17.791], [9.671, 6.182, 11.721], [7.985, 4.261, 24.751], [5.072, 0.894, 19.576], [6.516, 0.886, 23.339], [1.58, 6.198, 21.893], [8.204, 4.249, 16.012], [6.747, 2.7, 25.234], [9.378, 5.993, 24.763], [3.903, 0.888, 23.39], [4.104, 5.975, 25.274], [1.654, 9.625, 19.631], [2.779, 1.083, 25.036], [4.414, 9.264, 14.593], [1.605, 4.969, 15.742], [1.06, 6.573, 15.887], [7.091, 6.514, 14.506], [3.968, 5.893, 11.604], [0.402, 0.686, 14.408], [0.353, 0.316, 16.192], [2.209, 10.456, 15.972], [4.948, 4.458, 12.564], [0.907, 6.498, 17.778], [7.591, 3.476, 17.615], [6.537, 5.518, 17.262], [5.825, 7.061, 18.371], [8.445, 2.024, 17.859], [2.851, 9.278, 18.12], [7.828, 6.156, 15.989], [7.578, 7.758, 17.1], [8.587, 4.416, 18.817], [6.059, 2.538, 16.633], [0.244, 8.936, 16.584], [3.394, 2.598, 17.738], [6.079, 3.219, 18.904], [3.58, 9.205, 16.364], [5.304, 2.262, 21.664], [3.874, 7.275, 12.894], [4.823, 5.696, 18.984], [4.948, 1.778, 17.866], [7.285, 7.135, 19.55], [4.966, 7.857, 17.01], [9.591, 6.524, 15.929], [4.636, 6.036, 21.571], [1.84, 2.458, 22.13]]}, "structure_after_r2SCAN": {"cell_angstrom": [10.5, 10.5, 31.0], "elements": "O O O Si O O O Si Si Si O O O O Si O O O O O O O O O O Si Si O O O Si Si O Si O O Si O O O Si Si Si O Si O O Si O O O O O O O O Si O Si O O Si Si O Si O Si Si O Si O O O Hf O O Hf O O Hf O O O Hf O O Hf Hf Hf O O Hf Hf O O O Hf Hf O O O O O O O Hf O Hf Hf Hf O O O O O O O Hf O O Hf O O Hf O Hf O O O Hf Hf O Hf O O O O O O O O Hf Hf O O W O Nb O W O O O W O W O O W O O O O O O Nb O O O W O O O O O", "tags": "1001110110101101100000101001101011100010000010100111001000101100001101112212211111121222211122112122221221111212122211112211211111112121122221211111111111111111111111111111111", "positions_angstrom": [[7.877, 10.409, 12.266], [8.244, 7.063, 5.357], [1.873, 1.411, 7.176], [1.757, 3.553, 11.585], [1.497, 5.049, 12.206], [2.549, 6.216, 10.262], [1.326, 9.439, 7.445], [8.151, 6.265, 11.216], [9.838, 2.662, 9.775], [7.905, 9.722, 8.652], [7.007, 2.447, 12.354], [9.821, 8.393, 6.635], [5.253, 6.346, 10.534], [1.701, 2.429, 12.779], [4.308, 3.884, 6.565], [0.742, 0.091, 11.805], [5.729, 3.402, 10.284], [9.495, 9.501, 8.982], [7.973, 9.884, 5.442], [5.726, 4.216, 5.842], [7.394, 2.097, 5.709], [3.8, 10.243, 7.67], [8.784, 1.678, 10.495], [7.485, 3.846, 7.758], [7.845, 6.134, 9.615], [7.238, 3.66, 6.146], [0.405, 1.994, 6.925], [0.731, 2.921, 10.537], [7.694, 7.755, 11.682], [1.698, 5.361, 7.912], [4.283, 8.798, 12.974], [2.68, 9.256, 8.293], [3.193, 3.758, 10.737], [1.786, 9.396, 11.408], [9.571, 1.855, 12.909], [7.784, 0.582, 7.772], [1.443, 4.853, 6.382], [3.001, 4.612, 5.871], [7.438, 4.951, 11.837], [8.394, 4.509, 5.367], [8.338, 4.94, 8.616], [3.43, 1.327, 7.566], [1.965, 6.646, 8.851], [0.536, 7.417, 8.908], [7.046, 9.222, 11.512], [4.382, 4.26, 8.169], [9.231, 4.127, 9.661], [0.031, 8.687, 8.038], [7.431, 8.528, 7.614], [2.298, 9.588, 9.873], [3.021, 9.641, 12.423], [8.182, 9.801, 19.029], [0.649, 3.451, 6.289], [0.347, 5.81, 5.578], [6.992, 9.682, 9.956], [4.195, 2.248, 6.478], [9.213, 5.822, 5.893], [9.158, 5.789, 7.52], [6.298, 3.809, 11.792], [9.852, 1.128, 6.045], [0.865, 6.84, 13.932], [0.572, 1.242, 12.934], [8.248, 0.815, 6.218], [3.086, 7.684, 8.232], [8.273, 8.459, 6.198], [10.147, 2.132, 8.321], [0.656, 6.52, 12.351], [4.302, 3.34, 9.531], [3.798, 1.894, 9.038], [8.259, 1.465, 12.025], [1.125, 7.933, 11.666], [5.555, 9.199, 12.088], [9.603, 0.555, 23.248], [5.68, 9.392, 23.949], [0.631, 9.758, 21.236], [4.406, 2.249, 25.147], [5.879, 5.712, 23.637], [8.317, 1.481, 20.812], [9.99, 7.4, 22.777], [2.754, 3.956, 21.574], [0.357, 10.056, 18.463], [9.997, 5.438, 20.876], [2.5, 0.713, 19.558], [3.299, 7.275, 24.893], [2.616, 7.261, 19.935], [1.511, 3.925, 23.454], [5.773, 2.179, 23.606], [8.233, 0.512, 24.785], [0.841, 5.921, 23.436], [1.718, 4.112, 19.697], [5.21, -0.176, 16.853], [9.22, 3.473, 20.722], [3.059, 3.928, 24.756], [3.86, 9.23, 25.342], [5.421, 7.807, 19.488], [7.601, 6.535, 22.548], [0.44, 2.123, 23.714], [1.798, 2.302, 18.679], [6.478, 7.661, 24.438], [7.328, 5.5, 25.134], [4.265, 3.832, 23.111], [6.793, 3.898, 23.23], [7.491, 4.249, 20.849], [9.193, 9.033, 24.747], [1.604, 7.87, 23.984], [1.068, 6.04, 19.581], [9.506, 3.358, 22.861], [3.749, 0.939, 21.172], [8.774, 7.19, 20.985], [8.454, 7.134, 24.308], [10.317, 7.724, 19.478], [9.602, 2.182, 25.266], [9.315, -0.332, 16.302], [1.928, 2.258, 25.319], [2.029, 5.684, 25.198], [1.583, 0.266, 23.778], [3.312, 9.418, 21.106], [9.736, 0.197, 20.072], [8.548, 9.228, 21.404], [5.777, 9.07, 21.84], [10.69, 9.362, 23.185], [4.332, 7.302, 23.235], [0.958, 1.591, 16.994], [5.682, 3.915, 20.347], [6.616, -0.431, 25.524], [6.902, 0.008, 20.877], [2.888, 7.254, 15.796], [3.851, 2.915, 20.238], [10.63, 2.056, 19.874], [4.327, 7.613, 21.115], [9.283, 8.658, 17.687], [9.696, 6.179, 11.764], [8.365, 3.826, 24.632], [5.394, 0.471, 19.45], [6.896, 0.451, 23.22], [1.973, 5.8, 21.795], [8.512, 3.812, 15.862], [7.126, 2.265, 25.115], [9.758, 5.558, 24.644], [4.282, 0.453, 23.271], [4.484, 5.54, 25.156], [1.947, 9.175, 19.552], [3.158, 0.648, 24.917], [4.545, 9.102, 14.53], [1.829, 4.747, 15.395], [1.311, 6.326, 15.731], [7.296, 6.081, 14.392], [4.003, 5.822, 11.554], [0.624, 0.536, 14.413], [0.633, -0.032, 16.152], [2.412, 10.017, 15.968], [4.995, 4.413, 12.545], [1.115, 6.042, 17.618], [7.93, 3.06, 17.481], [6.893, 5.082, 17.184], [6.194, 6.646, 18.264], [8.752, 1.594, 17.751], [3.227, 8.963, 18.071], [8.104, 5.716, 15.836], [7.877, 7.328, 16.955], [8.931, 3.996, 18.683], [6.372, 2.172, 16.511], [0.48, 8.472, 16.497], [3.721, 2.138, 17.615], [6.441, 2.752, 18.8], [3.913, 8.807, 16.328], [5.66, 1.828, 21.543], [3.887, 7.224, 12.818], [5.199, 5.274, 18.882], [5.297, 1.36, 17.746], [7.696, 6.773, 19.393], [5.295, 7.445, 16.921], [9.835, 6.1, 15.708], [4.914, 5.555, 21.432], [2.235, 2.041, 22.04]]}, "run_times": ["melt and quench of 2 cells with the learned potential PET-MAD, 64 runs (175 atoms): 2,221 to 6,387 s each on 4 vCPUs (AMD EPYC, Intel Xeon).", "r²SCAN relaxation, 128 runs (175 atoms): 112 to 1,471 s each on 16 vCPUs (AMD EPYC, Intel Xeon).", "HSE06 single point, 4 runs (175 atoms): 628 to 1,194 s each on 16 vCPUs (AMD EPYC, Intel Xeon)."]}